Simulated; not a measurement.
{"formula": "PrCuSn2", "space_group": "Cmcm", "property": "plasma frequency and Fermi velocity", "method": {"name": "r²SCAN", "program": "Our DFT code and BoltzTraP2 26.3.1", "known_error": "In our tests on 28 metals, its plasma frequencies missed the measured ones by 13% in the median and were mostly too high, most of all in the magnets Fe and FeSn, at 1.7 and 2.6 times the measured."}, "notes": ["BoltzTraP2 interpolated the bands from 3392 irreducible k-points. The sums over the Fermi surface are at 300 K, without spin–orbit coupling. The plasma frequency is Drude's, unscreened. All electrons are taken to have one mean free path λ, which isn't calculated. Correlations that make electrons heavier are left out.", "The remaining notes are on the crystal's structure and ground state.", "Pr is calculated as trivalent, with its 4f electrons held in the core, so their moment and levels are left out. Its PAW file is pslibrary's, regenerated with an added f projector that was set by agreement with VASP.", "The ground state's values with spin–orbit coupling are our DFT code's without it, plus the changes that VASP finds in r²SCAN, since our DFT code can't add it with our PAW files that hold 4f electrons in the core."], "structure": {"cell": {"a": 4.465, "b": 18.792, "c": 4.555}, "sites": [["Pr", "4c", 0, 0.1052, 0.25], ["Cu", "4c", 0, 0.3238, 0.25], ["Sn", "4c", 0, 0.4565, 0.25], ["Sn", "4c", 0, 0.7493, 0.25]], "relaxed_in": "r²SCAN", "starting_structure": "a calculated one from the Materials Project"}, "values": {"plasma_frequency_eV": 2.95, "rms_fermi_velocity_1e5_m_per_s": 6.34, "resistivity_times_mean_free_path_1e-16_ohm_m2": 39.1, "lowest_plasma_frequency_eV": 2.16, "highest_plasma_frequency_eV": 3.5, "resistivity_times_mean_free_path_along_best_axis_1e-16_ohm_m2": 30.7, "resistivity_times_mean_free_path_along_worst_axis_1e-16_ohm_m2": 60.1}, "ground_state": {"method": "r²SCAN", "program": "our DFT code", "energy_above_hull_meV_per_atom": 24, "magnetic_order_without_4f_moments": "none"}, "notes_on_the_results": {"notes": ["The plasma frequency is 3.50 eV along c, 3.02 along a and 2.16 along b, with a root mean square of 2.95. On their own k-mesh, these sums have 0.20 states per eV and atom at the Fermi level.", "The resistivity times λ is 30.7 × 10⁻¹⁶ Ω m² along c, 36.3 along a and 60.1 along b, with a harmonic mean of 39.1."]}, "run_times": {"this_property": ["Our DFT code, r²SCAN single point with band energies (8 atoms, 280 k-points, bands at 79 k-points): 29 s on 4 vCPUs (AMD EPYC).", "Our DFT code, r²SCAN single point with band energies, 9 runs (8 atoms, 280 k-points): from 11 s (bands at 320 k-points) to 50 s (bands at 1,296 k-points) on 16 vCPUs (AMD EPYC), summing to 3.6 min.", "BoltzTraP2, band interpolation and Boltzmann transport, 4 runs (8 atoms, 5 bands): from 4 s (79 irreducible k-points) to 11 s (1,296 irreducible k-points) on 4 vCPUs (AMD EPYC), summing to 27 s.", "BoltzTraP2, band interpolation and Boltzmann transport (8 atoms, 5 bands, 3,392 irreducible k-points): 41 s on 32 vCPUs (AMD EPYC).", "Together these used 83 vCPU-minutes."]}}